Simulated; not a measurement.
{"formula": "Fe6Ni5Cu", "space_group": "Cmmm", "property": "magnetic moments under pressure", "method": {"name": "r²SCAN, from cells of slightly less and more volume with the shape and atoms relaxed, at 0 K", "program": "dft", "known_error": "In our tests of r²SCAN on three strongly magnetic metals, the net moment's fall with pressure was within 12% of the measured one in two of them, but three times too small in YFe₂, and in 29 crystals whose d ln m/d ln V was 1 or more, another meta-GGA found no magnetic order in half, and typically differed by a factor of two in the rest."}, "notes": ["The remaining notes are on the crystal's structure and ground state.", "r²SCAN puts the magnetic metals Cr, Fe and Co too low in energy beside many of their compounds, so one that has been made can seem unstable, most of all where that element is among its competing phases.", "r²SCAN can give a metal moments that are too large, or that the real one lacks, and can choose the wrong order."], "values": {"log_moment_slope_with_log_volume": 0.52, "hydrostatic_bulk_modulus_GPa": 188}, "structure": {"cell": {"a": 3.544, "b": 10.619, "c": 7.182}, "sites": [["Fe", "4k", 0, 0, 0.2456], ["Fe", "8n", 0, 0.3323, 0.2473], ["Ni", "2b", 0.5, 0, 0], ["Ni", "4i", 0, 0.1665, 0], ["Ni", "4j", 0, 0.1663, 0.5], ["Cu", "2c", 0.5, 0, 0.5]], "relaxed_in": "r²SCAN", "starting_structure": "a calculated one from the Alexandria database"}, "ground_state": {"method": "r²SCAN", "program": "dft", "energy_above_hull_meV_per_atom": 23, "magnetic_order": "ferromagnetic"}, "notes_on_the_results": {"notes": ["With 2% less and more volume (steps of 0.02 in ln V), and the shape and atoms relaxed, in the same magnetic order, the pressure changes by +3.90 and −3.60 GPa, which is a bulk modulus of 188 GPa. Each 1% of volume changes a by 0.35%, b by 0.35% and c by 0.30%.", "The integral of the spin density's size, which is 1.98 μB per atom, changes by −1.10% when squeezed and by +0.98% when stretched, so d ln m/d ln V is 0.52. The net moment changes by −0.206 and +0.171 μB per formula unit."]}, "run_times": {"this_property": ["r²SCAN relaxation in a fixed cell, 6 runs (12 atoms, 750 k-points, spin-polarised): from 45 s to 58 s (both of those: 3 steps) on 16 vCPUs (Intel Xeon), summing to 5.1 min."]}}